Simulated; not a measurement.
{"material": "amorphous Si₈₅B₁₅ at 2.456 g/cm³", "nominal_atomic_percent": {"B": 15.0, "Si": 85.0}, "how_its_cells_were_made": "Learned potentials (NEPs) cooled 6 melts of about 100 atoms (starting temperature 2300 to 2600 K) at 5.1 to 360 K/ps, at the stated density. Of several coolings of each, the amorphous one of lowest energy was annealed by the learned potential PET-MAD. The amorphous ones were 6 from NEP89. VASP, in r²SCAN+rVV10 without spin, then relaxed each glass's atoms at 0 K. Springs hindered gas molecules from forming while it was hot. The density is an input. So fast a quench leaves far more dangling bonds than a real film has, and the composition may really crystallise or unmix.", "cell": "Number 5 of 6. One cell's values scatter about the glass's.", "atoms_in_the_cell": {"B": 16, "Si": 87}, "structure": {"method": "A learned potential's quench, last relaxed in r²SCAN+rVV10 by our DFT code.", "cubic_cell_side_angstrom": 12.094, "positions_angstrom": {"B": [[4.32, 6.13, 6.79], [6.82, 11.4, 8.76], [6.17, 5.98, 4.26], [11.6, 10.44, 5.59], [5.73, 5.74, 5.88], [7.83, 6.04, 3.92], [7.57, 8.03, 6.28], [8.63, 5.4, 5.45], [9.84, 10.35, 4.98], [7.28, 5.12, 6.6], [7.73, 7.94, 8.04], [11.46, 1.64, 5.37], [7.25, 6.52, 5.53], [11.92, 3.2, 5.68], [11.06, 10.64, 3.8], [1.47, 7.41, 11.11]], "Si": [[7.53, 7.11, 0.77], [6.21, 4.85, 9.86], [11.39, 0.53, 3.53], [8.21, 10.59, 1.02], [3.63, 3.52, 1.67], [11.98, 12.0, 9.17], [8.25, 3.34, 6.0], [2.22, 0.42, 0.47], [0.95, 5.81, 7.99], [4.67, 6.8, 3.3], [5.94, 2.62, 9.24], [11.64, 9.42, 2.23], [4.95, 1.39, 10.91], [0.55, 8.92, 6.27], [2.9, 0.25, 4.61], [4.97, 11.52, 9.66], [6.75, 9.77, 3.44], [3.37, 11.43, 7.94], [4.58, 0.35, 6.26], [11.29, 2.13, 9.3], [12.07, 4.97, 4.73], [6.56, 11.34, 6.76], [10.37, 6.41, 5.62], [2.4, 2.87, 7.82], [1.88, 3.53, 5.48], [6.17, 9.32, 5.72], [1.14, 11.1, 10.99], [11.37, 10.48, 0.1], [0.65, 5.38, 2.52], [10.68, 10.91, 7.42], [3.1, 2.41, 11.75], [10.0, 0.97, 6.56], [9.21, 2.4, 8.2], [5.92, 3.5, 1.6], [8.93, 3.94, 11.95], [9.1, 9.59, 3.08], [7.52, 0.77, 3.59], [4.03, 8.66, 4.6], [4.66, 2.45, 7.29], [0.01, 3.43, 11.06], [2.12, 9.08, 10.12], [4.36, 9.04, 0.47], [4.49, 9.38, 10.34], [2.94, 5.73, 2.07], [9.78, 4.73, 8.59], [8.97, 7.16, 2.65], [4.15, 8.16, 6.93], [8.54, 1.64, 11.33], [1.53, 0.71, 7.78], [4.03, 11.17, 1.35], [2.39, 5.79, 6.07], [6.31, 11.71, 1.87], [10.3, 8.9, 10.81], [10.56, 5.1, 10.74], [11.58, 7.08, 11.51], [1.83, 7.69, 4.78], [11.2, 7.07, 1.78], [9.77, 8.91, 8.48], [0.7, 0.08, 5.63], [1.7, 8.75, 2.64], [5.84, 3.76, 5.75], [8.11, 8.9, 11.52], [2.11, 3.72, 10.1], [2.31, 9.34, 7.78], [8.41, 11.79, 5.46], [5.64, 8.07, 8.73], [7.41, 9.59, 9.37], [5.87, 8.17, 1.92], [9.48, 1.27, 2.42], [3.18, 10.42, 3.35], [7.77, 5.86, 8.4], [9.23, 8.47, 5.32], [0.94, 1.43, 2.2], [11.75, 3.85, 7.62], [6.87, 4.99, 0.03], [11.35, 7.39, 7.49], [9.87, 3.48, 1.94], [0.03, 3.41, 1.34], [2.67, 2.32, 3.53], [7.67, 1.07, 9.23], [2.31, 6.03, 9.89], [6.55, 1.55, 0.49], [6.69, 2.93, 3.75], [2.53, 7.6, 0.72], [4.43, 6.02, 8.86], [8.61, 4.22, 3.74], [9.8, 0.09, 0.44]]}}, "density": {"method": "It's an input.", "g_per_cm3": 2.46}, "pressure": {"method": "The static pressure at that density, in r²SCAN+rVV10 by our DFT code.", "known_error": "It was within 1.5 GPa of VASP's in 19 films. It depends on the quench, and isn't a prediction of a deposited film's stress.", "gpa": 1.8}, "thermal_conductivity": {"method": "Calculated by the harmonic theory of Allen and Feldman, in r²SCAN+rVV10 without spin, by our plane-wave PAW DFT code. That relaxed the cell's atoms again at its volume, to 0.003 eV/Å, and found its force constants by perturbation theory, at 500 eV and the k-point (¼, ¼, ¼). They were interpolated to 4×4×4 wavevectors. The long-ranged forces of the Born charges are left out in this cell, where the filled and empty levels at that k-point, which may be a defect's, lie within 0.5 eV, and the levels there are smeared by 0.05 eV. A mode's diffusivity sums its couplings to the others by the heat flux, and we gave that sum's delta function a Gaussian's standard deviation of 1.2 meV, which is four spacings of the lower half of the modes. The modes have Bose–Einstein statistics, and the structure is frozen at every temperature. Anharmonicity, the long free paths of sound waves, any electrons' heat and a film's interfaces are left out.", "known_error": "It failed its check, and can read far too low. For 17 films of silicon nitride, silicon and carbon at room temperature, it gave a median 0.7 of the measured value, and 0.4 to 1.0 for eight in ten. It told them apart no better than one constant does. Hydrogenated silicon came out at a third of the measured value, and a bulk diamond-like carbon at under a tenth. Three carbon films read 0.8 to 1.5 at room temperature, and 0.4 to 0.9 at 100 K.", "cautions": ["Some of these results are doubtful; see the notes after them."], "at_300_k_w_per_m_k": 0.787, "along_x_y_and_z_at_300_k_w_per_m_k": [0.726, 0.83, 0.805], "by_temperature_w_per_m_k": {"100 K": 0.456, "150 K": 0.61, "200 K": 0.699, "250 K": 0.753, "300 K": 0.787, "400 K": 0.824, "500 K": 0.843, "600 K": 0.854}, "notes_on_the_results": {"cautions": ["In this cell, halving or doubling the Gaussian changes the value at 300 K by 12%.", "In this cell, halving or doubling the Gaussian changes the value at 100 K by 19%."]}}, "run_times": ["r²SCAN+rVV10 relaxation, perturbation theory and Allen–Feldman sums in our DFT code (103 atoms): 626 s on 16 vCPUs (AMD EPYC)."]}